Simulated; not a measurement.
{"fragment": "Si3H8", "formula": "Si3H8", "covered_by": "dmap*, 3 in the cell, or 1.9 a nm²", "abbreviations": {"dmap": "1-dimethylamino-2-propoxide, C5H12NO"}, "face": "NiSi(111)", "about": "Part of a network of reactions for the thermal atomic layer deposition of NiSi on itself. The slab was cut from the crystal at rev-vdW-DF2's lattice (a = 5.156, b = 3.364, c = 5.600 Å), and is 8.2 Å thick, with its lowest 57% of atoms held and Ni and Si outermost. In rev-vdW-DF2 it had the lowest surface energy, by only 1 to 3%, of 39 endings of 9 low-index faces that aren't polar, each in its smallest cell, at chemical potentials midway between those of the film's equilibria with its two neighbouring solids. In rev-vdW-DF2's tests of this slab with Cl, CO and an adatom, a finer k-mesh than the energies' moved an energy of adsorption by up to 0.01 eV (0.8%), a wider cell (where the site was the same) by 0.009 eV (0.7%), and more held layers by 0.03 eV (2.3%), where the percentages are of those energies' mean size.", "method": "Plane-wave PAW DFT in our DFT code. rev-vdW-DF2 made the structures and vibrations, from starts that learned potentials proposed, and r²SCAN+rVV10, optB88-vdW and RPBE are single points on those structures. optB88-vdW is close kin to rev-vdW-DF2, so their agreement shows little. RPBE has no dispersion, so it binds large fragments too weakly, to the slab and to each other. A star marks what is adsorbed. Energies are electronic, with no zero-point energy unless they say so. PET-MAD ran with D3 dispersion. The slab is Ni56Si64, with its lowest 68 atoms held, in a cell of 1.54 nm² by 30 Å, with a dipole correction. Its k-mesh is 2×2 shifted for structures and 3×3 shifted for energies, which are extrapolated from a Gaussian smearing of 0.2 eV. Each energy had a search for lower electronic states. rev-vdW-DF2's also tested for a magnet, and the other methods have spin only where it found one. In a bond or a structure the slab's atoms are marked (s) and the layer's (l), and z is from the slab's highest atom under the layer alone. Atoms count as bonded within 1.22 times the sum of their covalent radii plus 0.1 Å, and hollows of different stacking aren't told apart. Wavenumbers are with the slab held still, so by the reduced mass the stretch of a bond to one of its atoms is too low, by up to about half where that atom is much the lighter. The layer is held still too, so the stretch of a heavy atom's bond to one of its light atoms can be several times too low. The layer's copies are spectators, and whatever the equation names is added to them. Every structure has that same count, which stay whole on the slab but are arranged anew, and its energy is taken against the layer alone, as its own search arranged it, which needn't be the lowest way. What is added can squeeze the spectators into the rest of a small cell, which can cost more than on a wide face at this coverage. Only a metal atom that is added, bare or in a complex, may bond to spectators, and not if one of its ligands is their like. Any other bond to one counts as another species, and so as another step. Whether such a layer would form, or last at a process's temperature, isn't tested here.", "the_layer_alone_in_rev-vdW-DF2": {"copies_by_their_bonds": {"N to 1 Si; O to 1 Si": 3}}, "known_errors": ["Against 9 binding energies of H, O and small molecules on Ru, Rh and Ir, derived from measurements, the mean absolute error was 0.33 eV (29% of the mean size) in rev-vdW-DF2, 0.49 (43%) in r²SCAN+rVV10, 0.33 (29%) in optB88-vdW and 0.29 (25%) in RPBE. In rev-vdW-DF2, all of them were too strong. RPBE's error is mostly that of NH₃ and two alkanes, which it binds too weakly or not at all. In rev-vdW-DF2, 7 differences between them of over 0.2 eV (0.61 on average) were 25% off, and 100% had the right sign. So rev-vdW-DF2 missed our pass mark (0.2 eV and 25%, with differences under 50% off and 85% right in sign). Trends between faces are barely tested. No measured case had a halogen, a precursor or a large ligand, or was on Mo or a compound.", "That check is of clean faces. Among spectators only two values were checked, water's binding among O on Ru and CO's barrier to burning among O on Rh (with 0.44 of a layer, against the measured 0.5), and the mean absolute error was 0.18 eV (20% of the mean size) in rev-vdW-DF2, 0.33 (37%) in r²SCAN+rVV10, 0.18 (21%) in optB88-vdW and 0.27 (30%) in RPBE. These are too few for a pass.", "A lower arrangement may exist. A fragment that is no step's reactant has seldom had such a start.", "Of 161 random states and tops on covered faces, a search twice as long from another seed found one lower by over 0.1 eV for 29 (18%), by 1.12 eV at most, and only a higher one for 25. It found one for 1 of the 2 that had none.", "In 14 random cases with no spin in the narrower cells, VASP's r²SCAN+rVV10 gave the saddles' heights over their two ends within 0.008 eV of this program's on average (1.0% of their mean size), and 0.04 eV at worst."], "search": "The learned potential PET-MAD relaxed 56 starts, and then 32 changes to the lowest. The starts brought the free molecule down onto the layer or into a hole in it, or took its poses from the clean face, so a lower form may lie behind a barrier. Some were set aside, as it broke up (8 starts). Another learned potential relaxed the lowest again. DFT relaxed 5 of the proposed structures. The given state is from one that was taken from the path of a step.", "reaction": "Si3H8(g) → Si3H8*", "its_energy_eV": {"covered": {"rev-vdW-DF2": -0.62, "r²SCAN+rVV10": -0.42, "optB88-vdW": -0.97, "RPBE": 0.15, "range": "1.12 eV, 207% of their mean size (0.55 eV without RPBE)", "signs": "differ, but only by RPBE's"}, "clean": {"rev-vdW-DF2": -0.6, "r²SCAN+rVV10": -0.63, "optB88-vdW": -0.67, "RPBE": 0.28}}, "rise_from_the_clean_face_eV": {"rev-vdW-DF2": -0.03, "r²SCAN+rVV10": 0.21, "optB88-vdW": -0.3, "RPBE": -0.12, "range": "0.51 eV, 309% of their mean size (0.51 eV without RPBE)", "signs": "differ"}, "entrance": "PET-MAD pressed the molecule through the layer onto the slab and lifted it off in several ways, and DFT relaxed only the highest point of the lowest one or two, with the height of its centre held and springs that keep its bonds from stretching far, which can raise it. A point whose layer then moved by over 0.8 Å is passed over, so the easiest way in may be lower. It lay 6.5 Å from the slab, and at 0.10 eV against the free molecule in rev-vdW-DF2. It was still 1.3 Å above the layer there, so that energy probably comes from bending the molecule or rearranging the layer, which weren't told apart. It may be a real cost of getting ready to bind, or may be the search's. The layer moved by up to 0.6 Å in that relaxation, so a point further in may lie higher.", "in_rev-vdW-DF2": {"bonded": "it lies clear of the slab", "bonded_on_the_clean_face": "no bond to the slab", "bonds_to_the_slab_Å": "none, and the nearest contact is 2.86 Å", "own_bonds_Å": {"Si1–H2": 1.5, "Si1–H3": 1.5, "Si1–H4": 1.49, "Si1–Si5": 2.35, "Si5–H6": 1.5, "Si5–H7": 1.5, "Si5–Si8": 2.35, "Si8–H9": 1.5, "Si8–H10": 1.5, "Si8–H11": 1.5}, "bader_charge_e": -0.05, "bader_charges_e": {"Si1": 1.89, "Si5": 1.38, "Si8": 1.86}, "work_function_eV": {"the_layer_alone": 2.56, "with_it": 3.43}, "wavenumbers_cm-1": "42 49 50 53 65 78 106 138 197 330 377 392 408 444 534 568 631 668 823 833 868 913 916 919 927 2103 2120 2126 2131 2135 2140 2147 2181", "to_the_nearest_spectators_Å": ["H4–H(l) 2.22", "H4–H(l) 2.43", "Si8–H(l) 3.26"], "structure_Å": "Si1 0.00 0.00 4.33; H2 1.07 0.81 4.99; H3 -0.86 -0.59 5.41; H4 -0.84 0.91 3.51; Si5 0.94 -1.70 3.02; H6 1.73 -1.09 1.90; H7 -0.17 -2.55 2.47; Si8 2.31 -3.00 4.42; H9 3.40 -2.15 5.00; H10 1.51 -3.55 5.55; H11 2.96 -4.15 3.72; H(l) -1.28 2.84 2.50; H(l) -3.14 0.63 2.75; H(l) 4.72 -3.09 2.22"}, "notes": ["Some of the clean face's values are from a cell of another width."], "doubts": ["Some of these results are doubtful; see the notes after them."], "notes_on_the_results": {"doubts": ["In rev-vdW-DF2 1 of 5 starts of Si3H8* didn't stay as they were. The lowest of those became SiH3SiH2SiH2* + H*, 0.51 eV below the given state, which may be short-lived.", "On PET-MAD 8 of 56 starts of Si3H8* broke up, so it may split where it reaches the slab, as most of those starts put it in a ready hole in the layer. Its state is only the lowest that stayed whole.", "In rev-vdW-DF2 3 of 5 starts of Si3H8* on the clean face didn't stay as they were. The lowest of those became SiH3SiH2SiH2* + H*, 0.87 eV below the given state, which may be short-lived."]}, "run_times": ["a search for a fragment's layers with the learned potential PET-MAD (272 atoms): 9,160 s on 16 vCPUs (AMD EPYC).", "anneals by molecular dynamics, and relaxations with a learned potential, and not DFT (177 atoms): 153 s on one shared H100.", "relaxations with a learned potential, and not DFT, 2 runs (177 to 188 atoms): 2 to 3 s each on one shared H100.", "rev-vdW-DF2 relaxation of a slab in our DFT code, 9 runs (177 to 188 atoms): 172 to 1,181 s each on 16 vCPUs (AMD EPYC, Intel Xeon).", "rev-vdW-DF2 single point on a slab in our DFT code, with a search for lower electronic states, 4 runs (177 to 188 atoms): 68 to 1,141 s each on 16 vCPUs (AMD EPYC, Intel Xeon).", "a search for a fragment's poses with the learned potential PET-MAD (131 atoms): 1,126 s on 16 vCPUs (AMD EPYC).", "a search for a fragment's poses among spectators with the learned potential PET-MAD (188 atoms): 2,098 s on 16 vCPUs (AMD EPYC).", "r²SCAN+rVV10 single point on a slab in our DFT code, with a search for lower electronic states, 4 runs (177 to 188 atoms): 389 to 1,134 s each on 16 vCPUs (AMD EPYC, Intel Xeon).", "optB88-vdW single point on a slab in our DFT code, with a search for lower electronic states, 4 runs (177 to 188 atoms): 144 to 339 s each on 16 vCPUs (AMD EPYC, Intel Xeon).", "RPBE single point on a slab in our DFT code, with a search for lower electronic states, 4 runs (177 to 188 atoms): 85 to 135 s each on 16 vCPUs (AMD EPYC).", "rev-vdW-DF2 force constants of an adsorbate by finite differences in our DFT code, 2 runs (188 atoms): 1,415 to 1,849 s each on 16 vCPUs (AMD EPYC, Intel Xeon).", "rev-vdW-DF2 relaxation with a molecule's height held in our DFT code, with the learned potential PET-MAD choosing the steps, 2 runs (188 atoms): 252 to 418 s each on 16 vCPUs (Intel Xeon).", "a run of our DFT code that needed more memory, 2 runs (177 to 188 atoms): 354 to 619 s each on 16 vCPUs (Intel Xeon).", "rev-vdW-DF2 single point on a slab in our DFT code, with a search for lower electronic states, 2 runs (177 to 188 atoms): 439 to 940 s each on 32 vCPUs (AMD EPYC, Intel Xeon)."]}